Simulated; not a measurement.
{"formula": "CaRh2In2", "space_group": "P4/mbm", "property": "surface energy and work function", "of": {"face": "(2 0 1)", "termination": "Rh, with In at 0.22 Å beneath it as cut"}, "method": {"name": "r²SCAN on a slab", "program": "dft", "known_error": "In our r²SCAN tests, work functions were 0.2 eV too low on average and up to 0.7 (37 faces of 16 crystals), and five elements' mean surface energies within 21% of measurement; compounds' are untested."}, "notes": ["The surface stress is rough: in our test on one face of a metal, it went from 0.8 to 1.9 N/m with the mesh and the thickness.", "The cut breaks 15.5 Rh–In (2.75 to 2.78 Å), 10.3 Ca–In (3.36 Å), 7.7 In–In (3.16 to 3.21 Å), 5.2 Ca–Rh (2.96 Å), 5.2 Rh–Rh (3.16 Å) and 2.6 Ca–Ca (3.16 Å) bonds per nm², for the two new faces together.", "The slab is bare and stoichiometric. A learned potential (PET-OMat) chose its cut and starting positions, from which r²SCAN relaxed it. A reconstruction may have been missed, and no other thickness was tried."], "values": {"surface_energy_J_per_m2": 0.98, "work_function_eV": 3.41, "tensile_surface_stress_averaged_over_directions_N_per_m": 2.3, "outer_atoms_move_out_from_slab_middle_A": {"Rh": -0.38}}, "structure": {"cell": {"a": 7.759, "c": 3.157}, "sites": [["Ca", "2a", 0, 0, 0], ["Rh", "4g", 0.149, 0.649, 0], ["In", "4h", 0.3538, 0.8538, 0.5]], "relaxed_in": "r²SCAN", "starting_structure": "a calculated one from the Alexandria database", "slab": {"atoms": 50, "thickness_A": 12.2, "surface_cell": {"a": 7.76, "b": 10.0, "gamma": 90.0}}}, "ground_state": {"method": "r²SCAN", "program": "dft", "energy_above_hull_meV_per_atom": 12, "magnetic_order": "none"}, "run_times": {"this_property": ["The learned potential PET-OMat, first guess at the structure, which DFT may not use (10 atoms): 10 s on 4 vCPUs (AMD EPYC).", "The learned potential PET-OMat, screening and relaxations of candidate slabs, 3 runs (at most 112 atoms): from 61 s (1 face) to 5.0 min (10 faces) on 16 vCPUs (AMD EPYC), summing to 7.3 min.", "r²SCAN relaxation in a fixed cell, 3 runs (cell with vacuum): from 84 s (40 atoms, 30 k-points, 5 steps) to 3.9 min (60 atoms, 24 k-points, 4 steps) on 16 vCPUs (Intel Xeon), summing to 7.4 min.", "r²SCAN single point, 6 runs: from 33 s (10 atoms, 1,134 k-points) to 5.0 min (60 atoms, 45 k-points, cell with vacuum) on 16 vCPUs (Intel Xeon), summing to 10 min.", "Together these used 6.7 vCPU-hours.", "These runs were for 3 cuts of its faces together."]}}